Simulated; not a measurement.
{"material": "amorphous In₅₅Zn₄₅ oxide", "family": "amorphous oxide semiconductors", "design": {"base": "Zn", "second": "In", "second_percent": 55, "third": null, "third_percent": 0, "fourth": null, "fourth_percent": 0}, "nominal_atomic_percent": {"In": 24.18, "O": 56.04, "Zn": 19.78}, "method": "One cell of this glass, which learned potentials quenched from the melt and DFT then relaxed. One cell's values scatter about the glass's. Springs kept the hot anions from pairing. So fast a quench leaves more disorder than a real glass has, and the composition may really crystallise or unmix. VASP then calculated the cells in r²SCAN+rVV10 at one k-point, without spin. A cell counts as relaxed if no force is over 0.15 eV/Å. A learned potential proposes how the ions follow a strain or a field, and directions in which it slides are pinned. That can leave one cell's modulus a fifth too high. The moduli are Voigt's averages, an upper bound. Neighbours are counted within 1.32 times the cation's usual distance to its three nearest anions, and their means are over the cations. The mean bond length averages each kind of bond's median. The formation energy is from the elements' crystals and molecules, whose runs had their own cutoff and k-meshes, with no correction. The electrons' responses are plain r²SCAN's. ε∞ is from our DFT code, by perturbation theory on a 3×3×3 mesh, with the cells as VASP had relaxed them. The ions' part of κ is VASP's, with Born charges from a finite field at one k-point. The spectrum is VASP's, of independent electrons on a 3×3×3 mesh, with the empty bands raised by HSE06's shift. Tauc's line is fitted where α is 30,000 to 200,000 per cm, and no gap is given where it ends well below the cells' lowest transitions. The index is at 633 nm, from our DFT code's ε∞, with that spectrum's dispersion.", "check_against_measurements": {"summary": "Against measurements on dense films and bulk glasses of oxides and oxynitrides, this method's mean error, and its root-mean-square error in a change, were: density 1% low and 5% (45 cases); Young's modulus 18% low and 21% (29 cases); index 1% high and 3% (34 cases); dielectric constant κ 3% low and 37% (76 cases); Tauc gap 13% low and 23% (31 cases, and 1 with no value). Over amorphous materials of all sorts, they were 1% high and 2% for 50 bond lengths, and 1% high and 13% for 53 coordination numbers. No formation energy or thermal conductivity was compared. Those cases had ε∞ from VASP's finite field at one k-point, so the index and κ with our DFT code's ε∞ haven't been compared with measurements.", "properties": {"density": {"bar": "met", "least_change_taken_as_resolved": "12%"}, "Young's modulus": {"bar": "missed, with an error in a change of 21% (23% among films), against a bar of 11% and 64% for predicting no change", "least_change_taken_as_resolved": "26%"}, "refractive index": {"bar": "missed, with an error in a change of 4.1% among films, against a bar of 3.5% and 19% for predicting no change", "least_change_taken_as_resolved": "7%"}, "dielectric constant κ": {"bar": "missed, with an error in a change of 37% (45% among films), against a bar of 15% and 90% for predicting no change", "least_change_taken_as_resolved": "57%"}, "mean bond length": {"bar": "missed, with an error in a change of 2.7% among films, against a bar of 2% and 22% for predicting no change", "least_change_taken_as_resolved": "4%"}, "mean coordination number": {"bar": "missed, with an error in a change of 13% (15% among films), against a bar of 10% and 69% for predicting no change", "least_change_taken_as_resolved": "17%"}}}, "atoms_in_the_cell": {"In": 24, "O": 56, "Zn": 20}, "density_g_per_cm3": 6.341, "youngs_modulus_gpa": 98.953, "mean_coordination": 4.909, "mean_bond_length_angstrom": 2.093, "formation_energy_ev_per_atom": -1.663, "static_dielectric_constant": 15.139, "refractive_index": 2.216, "bulk_modulus_gpa": 100.323, "shear_modulus_gpa": 37.044, "electronic_dielectric_constant": 4.516, "hse06_gap_between_levels_at_gamma_ev": 1.939, "failures": [], "structure_from_the_learned_potential": {"cubic_cell_side_angstrom": 10.939, "positions_angstrom": {"In": [[1.576, 0.104, 5.662], [5.549, 7.512, 5.772], [3.915, 2.655, 5.274], [4.634, 10.592, 3.823], [6.693, 4.536, 7.261], [5.476, 10.613, 6.947], [1.848, 1.124, 1.736], [9.474, 3.566, 1.786], [5.935, 5.524, 3.348], [8.979, 10.815, 6.811], [4.842, 2.613, 9.027], [5.104, 0.08, 10.59], [8.636, 6.403, 9.791], [5.48, 7.632, 9.076], [10.282, 0.932, 10.321], [0.21, 8.819, 8.652], [9.906, 0.96, 3.895], [8.481, 7.05, 1.958], [8.694, 7.06, 6.783], [8.619, 4.518, 4.686], [2.567, 9.227, 0.428], [5.894, 8.682, 1.327], [2.77, 8.054, 3.491], [4.651, 2.809, 2.022]], "O": [[1.054, 9.336, 6.813], [7.045, 10.113, 0.032], [10.354, 7.002, 8.248], [5.026, 4.844, 1.635], [9.016, 10.363, 2.606], [5.418, 6.231, 7.414], [0.241, 3.846, 7.638], [8.753, 1.833, 0.653], [0.264, 2.18, 2.643], [0.505, 10.605, 0.762], [0.117, 5.022, 2.355], [1.495, 7.938, 1.72], [4.639, 0.63, 8.643], [7.555, 7.949, 8.521], [9.74, 7.401, 0.353], [8.429, 5.342, 7.993], [2.539, 1.63, 6.576], [4.842, 3.561, 7.008], [4.643, 8.903, 10.566], [9.782, 10.285, 8.972], [6.111, 9.363, 5.15], [6.697, 7.589, 2.878], [0.538, 10.35, 3.96], [3.172, 0.251, 0.422], [8.102, 0.457, 4.975], [0.863, 2.306, 9.954], [7.942, 3.187, 6.185], [2.495, 4.049, 4.596], [9.186, 2.181, 8.9], [9.148, 4.474, 10.782], [5.627, 3.373, 3.929], [3.047, 3.628, 9.008], [1.963, 8.388, 9.56], [7.112, 5.966, 5.343], [6.374, 3.998, 9.43], [9.213, 8.878, 5.966], [1.385, 7.21, 4.746], [1.045, 5.331, 10.37], [2.607, 3.154, 1.472], [3.151, 9.594, 5.027], [4.169, 6.105, 9.771], [6.255, 10.613, 2.504], [10.063, 5.744, 5.549], [8.725, 2.728, 3.582], [4.242, 6.606, 4.387], [8.1, 5.134, 2.696], [2.348, 6.345, 7.23], [3.986, 9.119, 2.269], [5.482, 2.063, 0.222], [6.834, 6.863, 0.054], [10.528, 1.136, 6.096], [4.571, 8.739, 7.415], [9.96, 7.843, 3.238], [7.267, 10.869, 7.904], [3.462, 1.363, 3.269], [5.28, 1.034, 5.385]], "Zn": [[10.56, 3.916, 9.52], [2.66, 5.752, 5.347], [6.969, 2.034, 4.79], [0.447, 6.432, 0.917], [7.613, 9.777, 3.938], [0.416, 5.682, 7.151], [3.819, 5.143, 7.942], [7.885, 2.968, 10.107], [5.628, 5.266, 10.846], [2.31, 6.512, 9.599], [1.681, 2.542, 8.031], [2.121, 3.725, 10.7], [1.497, 3.754, 3.014], [10.854, 8.697, 4.961], [7.881, 9.698, 9.317], [2.738, 8.402, 6.88], [10.681, 9.363, 2.115], [7.763, 0.379, 1.452], [10.903, 6.244, 3.83], [9.656, 2.728, 7.094]]}}, "structure_relaxed_by_dft": {"cubic_cell_side_angstrom": 10.91, "positions_angstrom": {"In": [[1.569, 0.102, 5.648], [5.521, 7.496, 5.76], [3.901, 2.644, 5.256], [4.626, 10.566, 3.813], [6.679, 4.519, 7.237], [5.448, 10.59, 6.932], [1.831, 1.126, 1.711], [9.446, 3.557, 1.77], [5.923, 5.517, 3.351], [8.953, 10.785, 6.792], [4.826, 2.611, 9.003], [5.112, 0.087, 10.578], [8.625, 6.393, 9.757], [5.457, 7.614, 9.054], [10.24, 0.928, 10.29], [0.21, 8.809, 8.66], [9.881, 0.944, 3.871], [8.46, 7.028, 1.935], [8.669, 7.035, 6.749], [8.593, 4.496, 4.667], [2.576, 9.198, 0.428], [5.891, 8.662, 1.335], [2.746, 8.049, 3.496], [4.641, 2.803, 2.022]], "O": [[1.025, 9.313, 6.8], [7.042, 10.084, 0.042], [10.318, 6.999, 8.221], [5.019, 4.838, 1.64], [9.0, 10.317, 2.585], [5.412, 6.216, 7.393], [0.252, 3.833, 7.615], [8.716, 1.839, 0.644], [0.249, 2.172, 2.614], [0.511, 10.561, 0.72], [0.11, 5.0, 2.339], [1.499, 7.911, 1.716], [4.625, 0.627, 8.634], [7.528, 7.915, 8.488], [9.731, 7.412, 0.335], [8.422, 5.316, 7.967], [2.545, 1.614, 6.568], [4.827, 3.546, 6.986], [4.638, 8.883, 10.543], [9.743, 10.266, 8.931], [6.083, 9.338, 5.142], [6.704, 7.597, 2.903], [0.555, 10.316, 3.93], [3.188, 0.25, 0.446], [8.089, 0.434, 4.953], [0.863, 2.292, 9.952], [7.918, 3.167, 6.164], [2.469, 4.033, 4.607], [9.164, 2.18, 8.872], [9.121, 4.477, 10.755], [5.605, 3.369, 3.922], [3.036, 3.621, 8.994], [1.978, 8.372, 9.526], [7.089, 5.948, 5.327], [6.353, 4.004, 9.397], [9.141, 8.854, 5.907], [1.373, 7.183, 4.745], [1.024, 5.315, 10.33], [2.607, 3.154, 1.481], [3.144, 9.571, 5.032], [4.157, 6.094, 9.752], [6.231, 10.607, 2.489], [10.036, 5.723, 5.529], [8.698, 2.711, 3.564], [4.219, 6.589, 4.371], [8.071, 5.119, 2.679], [2.342, 6.332, 7.235], [3.985, 9.078, 2.273], [5.484, 2.078, 0.222], [6.837, 6.857, 0.083], [10.508, 1.131, 6.071], [4.55, 8.72, 7.414], [9.927, 7.813, 3.221], [7.239, 10.844, 7.884], [3.434, 1.361, 3.274], [5.265, 1.036, 5.374]], "Zn": [[10.533, 3.907, 9.495], [2.655, 5.739, 5.343], [6.955, 2.008, 4.764], [0.456, 6.42, 0.909], [7.618, 9.694, 3.94], [0.412, 5.669, 7.135], [3.819, 5.122, 7.916], [7.851, 2.968, 10.072], [5.616, 5.257, 10.823], [2.29, 6.483, 9.529], [1.684, 2.528, 8.015], [2.117, 3.729, 10.685], [1.486, 3.739, 3.018], [10.813, 8.672, 4.944], [7.852, 9.665, 9.295], [2.719, 8.39, 6.891], [10.654, 9.315, 2.075], [7.745, 0.393, 1.464], [10.876, 6.221, 3.812], [9.639, 2.727, 7.062]]}}, "run_times": ["melt and quench on the learned potential PET-MAD-S 1.6, 6 runs (98 to 100 atoms): 5,509 to 9,706 s each on 4 vCPUs (AMD EPYC, Intel Xeon).", "r²SCAN response to a field in our DFT code, 4 runs (98 to 100 atoms): 29 to 33 s each on one H100."]}